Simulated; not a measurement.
{"formula": "Hf2AsP", "space_group": "R3m", "property": "orbital make-up of the electronic states", "method": {"name": "r²SCAN, with Löwdin's projections of the states", "program": "our DFT code", "known_error": "In our tests on 61 crystals, our DFT code and VASP agreed within 0.05 eV on a centre and 1 point on a share nine times in ten, but another choice of orbitals often changes a share by 10 to 60% of itself, and typically moves a centre by 0.1 eV, or by 0.3 for an early metal's d and 0.7 for a metal's p."}, "notes": ["Our DFT code projects the states on free atoms' orbitals, made orthogonal by Löwdin's method, and our own script averages over energy, so counts and shares are approximate.", "A shell's centre is the mean energy of the middle 80% of its filled states, over all its element's atoms, and its marks are the means around their 10% and 90% points. Its count includes its share of the bonds, so a formally empty shell has one too.", "Energies are from the Fermi level, and states are counted down to −17 eV. A shell may have gaps between its marks, so its centre is a mean and needn't be a level. Weight in a distant band can pull a mark far out, and the centre too.", "Densities of states are of both spins, and are converged to about 5%, except beside narrow peaks and in dips. Those at the Fermi level are averaged over about 0.1 eV, so beside a steep edge they take in its tail.", "The rest of the states lies in shells that aren't named, such as most elements' outer s, or in no orbital, as between the atoms. Most metals' empty p shells aren't projected on, so their neighbours' counts and shares take in part of that weight.", "These states are calculated without spin–orbit coupling, which would split Hf 5d."], "caution": "The crystal's structure or ground state is in some doubt; see the notes after the results.", "values": {"filled_shells": {"Hf 5d": {"electrons_per_atom": 3.1, "centre_eV": -3.53, "lower_mark_eV": null, "upper_mark_eV": -0.8}, "As 4s": {"electrons_per_atom": 1.5, "centre_eV": -11.65, "lower_mark_eV": -12.7, "upper_mark_eV": -9.5}, "As 4p": {"electrons_per_atom": 3.8, "centre_eV": -3.61, "lower_mark_eV": -5.8, "upper_mark_eV": -1.9}, "P 3p": {"electrons_per_atom": 3.7, "centre_eV": -4.65, "lower_mark_eV": -6.4, "upper_mark_eV": -2.8}}, "states_at_the_fermi_level_per_eV_per_atom": 0.11, "mean_states_per_eV_per_atom_in_ranges_from_the_fermi_level": {"−1.5 to 0 eV": 0.32, "−0.3 to 0 eV": 0.11, "0 to 0.3 eV": 0.17, "0 to 1.5 eV": 0.5}, "shares_at_the_fermi_level_percent": {"Hf 5d": 87, "As 4p": 3, "P 3p": 3, "the rest": 6}, "states_at_the_fermi_level_per_eV_per_atom_of_its_element": {"Hf 5d": 0.2, "As 4s": 0.002, "As 4p": 0.015, "P 3p": 0.012}}, "structure": {"cell": {"a": 3.678, "c": 19.212}, "sites": [["Hf", "3a", 0, 0, 0], ["Hf", "3a", 0, 0, 0.1832], ["As", "3a", 0, 0, 0.4238], ["P", "3a", 0, 0, 0.5927]], "relaxed_in": "r²SCAN", "starting_structure": "a calculated one from the Alexandria database"}, "ground_state": {"method": "r²SCAN", "program": "our DFT code", "energy_above_hull_meV_per_atom": 55, "magnetic_order": "none"}, "notes_on_the_results": {"notes": ["Part of Hf 5d lies far down, among the s bands, which pull its lower mark down to −9.3 eV, so that isn't given as a value.", "Within 1.5 eV of the Fermi level the density of states, per eV and atom and averaged over about 0.1 eV, is highest (0.78) at +1.20 eV. Within 1.5 eV of the Fermi level it is lowest (0.091) at −0.05 eV.", "The remaining notes are on the crystal's structure and ground state.", "The crystal lies 55 meV per atom above another structure of this formula, one built by analogy with a form of Hf₂SbP, in space group P6_3/mmc."]}, "run_times": {"this_property": ["Our DFT code, r²SCAN single point with density of states (4 atoms, 11×11×11 k-mesh, 21×21×21 k-mesh for the density of states): 42 s on 16 vCPUs (Intel Xeon)."]}}